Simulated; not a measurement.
{"formula": "Cs2CuHgBr6", "space_group": "I4/mmm", "property": "altermagnetism and spin splitting", "method": {"name": "r²SCAN+U+rVV10 (U = 3 eV on Cu)", "program": "dft", "known_error": "Its classing of a given order agreed with a second analysis for all 137 antiferromagnets in our tests, so it is as sure as the calculated order and structure."}, "notes": ["In the calculated order, spins are opposed in half of the Cu–Cu pairs at 7.70 Å and in half at 7.73 Å. The real crystal's pattern can be another.", "The values leave out spin–orbit coupling.", "The remaining notes are on the crystal's structure and ground state.", "In our tests on five chlorides and bromides, the gap in r²SCAN with a U was up to 1.5 eV too narrow.", "r²SCAN+U+rVV10 can choose the wrong magnetic order, or give one to a crystal that really has none."], "values": {"is_altermagnet": false, "largest_spin_moment_within_a_sphere_μB": 0.42}, "structure": {"cell": {"a": 7.696, "c": 10.983}, "sites": [["Cs", "4d", 0, 0.5, 0.25], ["Cu", "2a", 0, 0, 0], ["Hg", "2b", 0, 0, 0.5], ["Br", "4e", 0, 0, 0.272], ["Br", "8h", 0.2237, 0.2237, 0]], "relaxed_in": "r²SCAN+U+rVV10 (U = 3 eV on Cu)", "starting_structure": "a calculated one, made by putting other elements into a structure from the Materials Project or the Crystallography Open Database and relaxing it with the learned potential PET-OMat"}, "ground_state": {"method": "r²SCAN+U+rVV10", "program": "dft", "energy_above_hull_meV_per_atom": 0, "magnetic_order": "antiferromagnetic"}, "notes_on_the_results": {"notes": ["It isn't an altermagnet, since a translation takes one spin's atoms to the other's, which makes the two spins' bands the same at every k-point. None of the orders that were searched is one."]}}